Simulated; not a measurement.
{"property": "energy of a planar fault", "host": "GaSb", "host_structure": "zinc-blende", "fault": "intrinsic stacking fault on (1 1 1)", "condition": "2×10²⁰ free electrons per cm³", "series": ["The intrinsic stacking fault on (1 1 1) in zinc-blende GaSb, by free carriers"], "definition": "The energy is the excess over the perfect crystal, for each unit of the fault's area. The carriers have a uniform background of opposite charge in place of dopants, in the neutral crystal's lattice. The smearing weakens their binding, and a deep level can draw only on the carriers of this short cell.", "method": "r²SCAN, with plane waves and PAW, in a periodic cell of 28 atoms with no vacuum, and one fault in its 50 Å. The stacking defines the structure, so none was searched for. The atoms and the cell relaxed along the normal, keeping the threefold symmetry. The plane waves faded out smoothly about a cutoff of 360 eV, with Gaussian smearing of 0.1 eV, and energies are taken to zero width. It was relaxed on 12×12×1 k-points, and its energy is on 23×23×2. The DFT code's search for lower electronic states ran on each final structure, and included magnetic ones. HSE06, PBEsol and LDA repeated it as single points on r²SCAN's structures, at 300, 300 and 300 eV. The structures were scaled by 0.997 for PBEsol and 0.986 for LDA, which brings the pure host to that functional's own volume. HSE06 took the coarser mesh, and its energies add r²SCAN's change from that to the finer one. There is no spin–orbit coupling, and no vibration or temperature. Neighbours are listed out to 3.24 Å, or to 1.22 times the nearest one's distance if that is more.", "known_errors": "Against measured intrinsic, I2 and single Shockley faults in 20 semiconductors, the median error was 10% (6 mJ/m²) in r²SCAN, 11% in HSE06, 18% in PBEsol and 29% in LDA. r²SCAN missed by a factor of 1.7 to 4.6 in ZnO, where it was low, and in GaN, InN, BeO, ZnS and ZnSe, where it was high. Other stackings' energies weren't checked. Cells half as long again moved 14 faults' energies by 1.2 mJ/m² (0.5%) on average, and at most by 9 (2.5%). The effect of strain or of carriers hasn't been checked against measurements.", "fault_energy_mJ_per_m2": {"r2SCAN": 49.4, "HSE06": 44.0, "PBEsol": 46.5, "LDA": 48.1}, "agreement": "The methods agree on the sign. They span 5.4, or 11% of their mean size.", "at_the_fault_r2SCAN": {"energy_for_each_cell_of_the_plane_meV": 50.2, "area_of_that_cell_ang2": 16.28, "on_the_coarser_mesh_mJ_per_m2": 49.0, "expansion_along_the_normal_ang": 0.023, "layers_by_cubic_or_hexagonal_stacking": "cccccchhcccccc", "nearest_inequivalent_atoms": [{"element": "Sb", "height_ang": -4.0, "stacking": "cubic", "neighbours_ang": "4 Ga at 2.656", "bader_charge_e": -0.38}, {"element": "Ga", "height_ang": -3.11, "stacking": "hexagonal", "neighbours_ang": "3 Sb at 2.656, 1 Sb at 2.669", "bader_charge_e": 0.37}, {"element": "Sb", "height_ang": -0.44, "stacking": "hexagonal", "neighbours_ang": "3 Ga at 2.657, 1 Ga at 2.669", "bader_charge_e": -0.39}, {"element": "Ga", "height_ang": 0.45, "stacking": "hexagonal", "neighbours_ang": "3 Sb at 2.657, 1 Sb at 2.667", "bader_charge_e": 0.38}, {"element": "Sb", "height_ang": 3.11, "stacking": "hexagonal", "neighbours_ang": "3 Ga at 2.656, 1 Ga at 2.667", "bader_charge_e": -0.38}, {"element": "Ga", "height_ang": 4.0, "stacking": "cubic", "neighbours_ang": "4 Sb at 2.655", "bader_charge_e": 0.37}]}, "perfect_crystal_r2SCAN": {"space_group": "F-43m (216)", "unstrained_cell_to_which_the_indices_refer": {"a_ang": 6.132, "b_ang": 6.132, "c_ang": 6.132, "alpha": 90.0, "beta": 90.0, "gamma": 90.0}, "bulk_modulus_at_fixed_shape_and_sites_GPa": 54, "unstrained_gap_eV": 0.42, "atoms": [{"element": "Sb", "neighbours_ang": "4 Ga at 2.655", "bader_charge_e": -0.38}, {"element": "Ga", "neighbours_ang": "4 Sb at 2.655", "bader_charge_e": 0.37}]}, "structure_r2SCAN": {"space_group": "P3m1 (156)", "cell_ang": [[4.336, 0.0, 0.0], [2.168, 3.755, 0.0], [0.0, 0.0, 49.591]], "atoms_ang": ["Ga 0.000 0.000 -0.012", "Sb 0.000 0.000 2.644", "Ga 4.336 2.504 3.528", "Sb 4.336 2.504 6.184", "Ga 2.168 1.252 7.068", "Sb 2.168 1.252 9.724", "Ga 0.000 0.000 10.608", "Sb 0.000 0.000 13.265", "Ga 4.336 2.504 14.148", "Sb 4.336 2.504 16.804", "Ga 2.168 1.252 17.688", "Sb 2.168 1.252 20.342", "Ga 0.000 0.000 21.229", "Sb 0.000 0.000 23.898", "Ga 2.168 1.252 24.788", "Sb 2.168 1.252 27.456", "Ga 0.000 0.000 28.343", "Sb 0.000 0.000 30.996", "Ga 4.336 2.504 31.880", "Sb 4.336 2.504 34.534", "Ga 2.168 1.252 35.419", "Sb 2.168 1.252 38.074", "Ga 0.000 0.000 38.959", "Sb 0.000 0.000 41.614", "Ga 4.336 2.504 42.498", "Sb 4.336 2.504 45.154", "Ga 2.168 1.252 46.039", "Sb 2.168 1.252 48.695"]}, "run_times": ["r²SCAN relaxation of the perfect crystal, in the DFT code (2 atoms): 9 s on 8 vCPUs (AMD EPYC).", "r²SCAN relaxation of a fault, with single points of it and of the perfect crystal, in the DFT code (28 atoms): 1,354 s on 16 vCPUs (Intel Xeon Platinum 8259CL).", "HSE06 single points on r²SCAN's structures, in the DFT code (28 atoms): 1,539 s on 16 vCPUs (Intel Xeon).", "PBEsol search for the perfect crystal's volume, in the DFT code (2 atoms): 5 s on 8 vCPUs (AMD EPYC).", "PBEsol single points on r²SCAN's structures, in the DFT code (28 atoms): 462 s on 16 vCPUs (Intel Xeon).", "LDA search for the perfect crystal's volume, in the DFT code (2 atoms): 4 s on 8 vCPUs (AMD EPYC).", "LDA single points on r²SCAN's structures, in the DFT code (28 atoms): 277 s on 16 vCPUs (AMD EPYC 9755)."]}